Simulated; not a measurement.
{"formula": "C15H7NO3S", "space_group": "P-1", "property": "refractive index and optical absorption", "method": {"name": "r²SCAN+rVV10 by independent particles, moved to HSE06's gap, without excitons, local fields, phonons or spin–orbit coupling", "program": "dft", "known_error": "In our tests on three crystals of molecules or rare-gas atoms the refractive index was 6 to 9% too high, partly because their relaxed cells are denser than the measured ones."}, "notes": ["Local fields, which are strong in a molecule or a molecular ion, would lower the index most along its bonds, and can halve the birefringence, though they hardly changed a carbonate's.", "The onsets rest on HSE06's gap, which is too narrow in such crystals, and leave out excitons, which lower a real edge and so take back much of that error, or reverse it. In our two tests, that gap lay 0.3 and 0.4 eV above the measured edge of absorption.", "Coordinates of k are in the reciprocal axes of the conventional cell."], "caution": "The crystal's structure or ground state is in some doubt; see the notes after the results.", "structure": {"cell": {"a": 7.102, "b": 7.003, "c": 12.661, "alpha": 75.43, "beta": 77.74, "gamma": 71.31}, "sites": [["C", "2i", -0.0026, 0.0444, 0.3396], ["C", "2i", 0.1102, 0.5741, 0.2649], ["C", "2i", 0.1323, 0.079, 0.2687], ["C", "2i", 0.1639, 0.4653, 0.3655], ["C", "2i", 0.256, 0.6297, 0.1788], ["C", "2i", 0.2641, 0.2283, 0.0822], ["C", "2i", 0.2951, 0.1171, 0.1879], ["C", "2i", 0.3491, 0.9156, 0.862], ["C", "2i", 0.3645, 0.4145, 0.3811], ["C", "2i", 0.3774, 0.3814, 0.8921], ["C", "2i", 0.3808, 0.8056, 0.9689], ["C", "2i", 0.4243, 0.2663, 0.0023], ["C", "2i", 0.4584, 0.5748, 0.1947], ["C", "2i", 0.4921, 0.0442, 0.2148], ["C", "2i", 0.4897, 0.533, 0.7019], ["H", "2i", 0.0436, 0.3874, 0.7499], ["H", "2i", 0.054, 0.4168, 0.4311], ["H", "2i", 0.1214, 0.9872, 0.5978], ["H", "2i", 0.1139, 0.2911, 0.0602], ["H", "2i", 0.1993, 0.9669, 0.8394], ["H", "2i", 0.3342, 0.5767, 0.6894], ["H", "2i", 0.482, 0.0431, 0.7032], ["O", "2i", 0.2034, 0.4419, 0.8722], ["O", "2i", 0.2887, 0.2553, 0.5608], ["O", "2i", 0.4022, 0.7438, 0.4988], ["N", "2i", 0.4213, 0.3013, 0.4877], ["S", "2i", 0.1685, 0.7645, 0.0567]], "relaxed_in": "r²SCAN+rVV10", "starting_structure": "a measured one from the Crystallography Open Database"}, "values": {"refractive_index_at_long_wavelengths": 2.07, "electronic_permittivity": 4.27, "refractive_index_at_589_nm": 2.31, "refractive_index_at_589_nm_by_polarisation": {"at 18° from b": 1.59, "at 16° from a": 2.28, "at 35° from c": 2.88}, "birefringence_at_long_wavelengths": 0.876, "birefringence_at_589_nm": 1.284, "abbe_number": null, "onset_of_direct_absorption_at_1_per_μm_eV": 2.51, "onset_above_band_gap_eV": 0.06, "onset_of_direct_absorption_at_10_per_μm_eV": 2.58, "direct_absorption_at_589_nm_per_μm": 0, "efficiency_of_an_ideal_solar_cell_0.5_μm_thick_by_direct_absorption_percent": 11.5}, "ground_state": {"method": "r²SCAN+rVV10", "program": "dft", "energy_above_hull_meV_per_atom": 426, "magnetic_order": "none"}, "notes_on_the_results": {"notes": ["Every transition is moved up by 0.67 eV, which makes the least direct gap 2.51 eV, as in HSE06. The band gap in HSE06 is 2.46 eV, and without phonons nothing is absorbed between the two.", "The transition across r²SCAN+rVV10's least direct gap, at a point near k = (0.12, 0.16, −0.3), is weak: its Kane energy 2|p|²/m is 0.08 eV, as a mean over polarisations. The first transition at that point whose mean Kane energy is 1 eV or more lies 1.49 eV higher. But absorption is strong just above that gap, so the transition across the least direct gap doesn't describe the edge.", "Some polarisation reaches 1 per μm at 2.51 eV, and at 2.69 eV all of them do, a spread of 0.18 eV. The first polarisation lies nearly perpendicular to the ab plane and the last at 21° from b, 79° apart.", "Up to 10 eV, the mean ε₂, smoothed by 0.1 eV, has 6 peaks, of which the lowest in energy and the most prominent are 4.1 at 2.8 eV, 2.8 at 3.5 eV, 6.1 at 4.2 eV and 2.1 at 7.7 eV.", "The mean index rises by 0.6853 from 656 to 486 nm, for an Abbe number of 1.9, which doesn't count, since the crystal absorbs at or near those wavelengths.", "Sunlight (AM1.5G) offers 6.8 mA/cm² above the band gap of 2.46 eV, of which a film 500 nm thick on a mirror, with no reflection at its front, absorbs 5.8 by direct transitions. With only the radiative loss of a perfect absorber with that gap, a film's efficiency would be 11.5%.", "The remaining notes are on the crystal's structure and ground state.", "Its volume ends 6% smaller than in the measured structure from which it began. The calculation leaves out thermal and zero-point expansion.", "In our tests on crystals of molecules, so narrow a gap in r²SCAN+rVV10 was typically 25 to 40% narrower than HSE06's, which may itself be too narrow."]}, "run_times": {"this_property": ["HSE06 single point with band energies (54 atoms, 24 k-points, bands at 6 k-points): 47 s on 32 vCPUs (Intel Xeon).", "r²SCAN+rVV10 single point with independent-particle optics (54 atoms, 32 k-points, 16-point k-mesh for the optics, 231 bands, k·p interpolation between the k-points): 53 s on 16 vCPUs (Intel Xeon).", "r²SCAN+rVV10 single point with independent-particle optics (54 atoms, 32 k-points, 1 k-point for the optics, 71 empty bands): 50 s on 16 vCPUs (Intel Xeon).", "Together these used 53 vCPU-minutes."]}}